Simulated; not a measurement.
{"formula": "SrCuO2", "space_group": "Cmcm", "property": "magnetic ordering temperature, exchange couplings and magnons", "method": {"name": "r²SCAN linear response, with a classical Monte Carlo", "program": "The DFT code and UppASD 6.0.2"}, "notes": ["The spins are turned slightly, with all the electrons free to relax, and the energy is mapped on E = −Σ J e·e over pairs of unit vectors, so a positive J favours parallel spins.", "The Curie–Weiss temperature is much rougher than an ordering temperature, and can have the wrong sign where couplings compete.", "A coupling's neighbours are the number of such pairs that an atom of its first site has, on average.", "With the same couplings, quantum spins S would have mean-field and Curie–Weiss temperatures (S + 1)/S times as large as these classical ones.", "The remaining notes are on the crystal's structure and ground state.", "r²SCAN can choose the wrong magnetic order, or give one to a crystal that really has none."], "caution": "Some of these results are doubtful; see the notes after them.", "values": {"neel_temperature_K": null, "mean_field_temperature_K": 484, "curie_weiss_temperature_K": -375, "model_keeps_the_order": true, "magnon_bandwidth_meV": 448, "mean_spins_with_what_they_induce_μB": {"Cu": 0.64}, "chief_couplings": [{"pair": "Cu–Cu", "distance_Å": 2.8, "neighbours": 2, "spins": "half opposed", "J_meV": 1.6}, {"pair": "Cu–Cu", "distance_Å": 3.59, "neighbours": 2, "spins": "opposed", "J_meV": -0.4}, {"pair": "Cu–Cu", "distance_Å": 3.91, "neighbours": 2, "spins": "opposed", "J_meV": -55.1}, {"pair": "Cu–Cu", "distance_Å": 6.2, "neighbours": 1, "spins": "parallel", "J_meV": -1.8}, {"pair": "Cu–Cu", "distance_Å": 6.2, "neighbours": 1, "spins": "opposed", "J_meV": -1.2}, {"pair": "Cu–Cu", "distance_Å": 7.83, "neighbours": 2, "spins": "parallel", "J_meV": 7.5}, {"pair": "Cu–Cu", "distance_Å": 8.66, "neighbours": 4, "spins": "half opposed", "J_meV": -0.01}]}, "structure": {"cell": {"a": 3.591, "b": 16.222, "c": 3.913}, "sites": [["Sr", "4c", 0, 0.168, 0.25], ["Cu", "4c", 0, 0.4384, 0.25], ["O", "4c", 0, 0.321, 0.25], ["O", "4c", 0, 0.5553, 0.25]], "relaxed_in": "r²SCAN", "starting_structure": "a calculated one from the Materials Project"}, "ground_state": {"method": "r²SCAN", "program": "dft", "energy_above_hull_meV_per_atom": 0, "magnetic_order": "antiferromagnetic"}, "notes_on_the_results": {"notes": ["In this calculation it is an insulator.", "All of one atom's couplings add up to: Cu +125 meV. In such a sum each counts as positive where it favours this order. The model fades them out between 7 and 14 Å, and each sum is of the faded ones, though the chief couplings are given whole. In the model, parallel spins lie 111 meV per spin above this order, with the structure held.", "This order isn't quite stable in the model, but cooling it in UppASD finds nothing that is lower by a thousandth of its energy.", "In a classical Monte Carlo (UppASD) it orders at 35 K, against 484 K in mean field. Its couplings of over a twentieth of the strongest join the spins only into chains. The Monte Carlo's figure then rests on what little holds the order together, and on the shape of the sample that was simulated, so it isn't given as a value. Whether and where the real crystal orders would also depend on quantum fluctuations and on the anisotropy, which is left out.", "The magnons are from linear spin-wave theory without anisotropy, and long waves travel at 190 km/s in the fastest direction. The long waves' speed in the slowest direction couldn't be settled. But the long waves depend too much on distant couplings for that to be given as a value.", "The response is on a k-mesh of 96 points, with a smearing of 0.05 eV.", "On Cu, r²SCAN's magnons are probably too high, as Sr₂CuO₂Cl₂'s are by nearly half.", "The remaining notes are on the crystal's structure and ground state.", "Without a U, the gap in r²SCAN of a compound with moments on an open d shell can be several times too narrow."]}, "run_times": {"this_property": ["r²SCAN single point (16 atoms, 75 k-points, spin-polarised, light settings): 13 s on 16 vCPUs (Intel Xeon).", "r²SCAN single point with exchange couplings (16 atoms, 96 k-points, spin-polarised): 67 s on 16 vCPUs (Intel Xeon).", "UppASD, classical Heisenberg Monte Carlo temperature scan with the model's ground state and spin waves (4 spins and 376 couplings per cell, supercells of some thousands of spins): 5.4 min on 2 vCPUs (AMD EPYC).", "Together these used 32 vCPU-minutes."]}}